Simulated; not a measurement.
{"formula": "Ba2IrO4", "space_group": "P4/mmm", "property": "magnetic ordering temperature, exchange couplings and magnons", "method": {"name": "r²SCAN linear response, with a classical Monte Carlo", "program": "The DFT code and UppASD 6.0.2", "known_error": "On insulators it came within a fifth of the measured ordering temperature for 10 of 16 in our first test, but within a quarter for only 3 of 11 in a second, where it gave 0.5 to 5 times the measured one."}, "notes": ["The spins are turned slightly, with all the electrons free to relax, and the energy is mapped on E = −Σ J e·e over pairs of unit vectors, so a positive J favours parallel spins.", "The magnons are from linear spin-wave theory without anisotropy.", "The response is on a k-mesh of 64 points, with 152 empty bands and a smearing of 0.05 eV.", "Moments on 4d and 5d elements, here Ir, often shrink when they're turned far, which this model leaves out. Of the insulators on which we first tested this response against measurement, only one had such spins.", "The Curie–Weiss temperature is much rougher than an ordering temperature, and can have the wrong sign where couplings compete.", "A coupling's neighbours are the number of such pairs that an atom of its first site has, on average.", "With the same couplings, quantum spins S would have mean-field and Curie–Weiss temperatures (S + 1)/S times as large as these classical ones.", "The values leave out spin–orbit coupling.", "The remaining notes are on the crystal's structure and ground state.", "With spin–orbit coupling a gap in r²SCAN is usually too narrow, so it needn't be nearer the real one than the gap without.", "The magnetic orders were compared without spin–orbit coupling, which is strong on Ir, and can change which is lowest.", "r²SCAN can choose the wrong magnetic order, or give one to a crystal that really has none."], "caution": "The crystal's structure or ground state is in some doubt; see the notes after the results.", "structure": {"cell": {"a": 6.075, "c": 3.635}, "sites": [["Ba", "2e", 0, 0.5, 0.5], ["Ir", "1a", 0, 0, 0], ["O", "4j", 0.2221, 0.2221, 0]], "relaxed_in": "r²SCAN", "starting_structure": "a calculated one from the Alexandria database"}, "values": {"neel_temperature_K": 51, "mean_field_temperature_K": 99, "curie_weiss_temperature_K": -112, "model_keeps_the_order": true, "magnon_bandwidth_meV": 18, "fastest_magnon_speed_km_per_s": 10.0, "slowest_magnon_speed_km_per_s": 5.1, "mean_spins_with_what_they_induce_μB": {"Ir": 2.94}, "chief_couplings": [{"pair": "Ir–Ir", "distance_Å": 3.64, "neighbours": 2, "spins": "opposed", "J_meV": -10.6}, {"pair": "Ir–Ir", "distance_Å": 6.07, "neighbours": 4, "spins": "parallel", "J_meV": -0.32}, {"pair": "Ir–Ir", "distance_Å": 7.08, "neighbours": 8, "spins": "opposed", "J_meV": -0.8}]}, "measured": ["Measured on Ba2IrO4 (I4/mmm): Néel temperature 243 K (by resonant magnetic x-ray scattering, on a single crystal).", "Measured on Ba2IrO4 (layered perovskite, I4/mmm): Néel temperature 240 K (approximate, high-pressure phase)."], "ground_state": {"method": "r²SCAN", "program": "dft", "energy_above_hull_meV_per_atom": 20, "magnetic_order": "antiferromagnetic"}, "notes_on_the_results": {"notes": ["In this calculation it is an insulator. The moment on O (0.27 μB) counts as induced, and not as a spin.", "All of one atom's couplings add up to: Ir +25.6 meV. In such a sum each counts as positive where it favours this order. The model fades them out between 7 and 14 Å, and each sum is of the faded ones, though the chief couplings are given whole. In the model, parallel spins lie 27 meV per spin above this order, with the structure held.", "In the model this order is stable against every small turn, so no spiral, canting or other order lies lower.", "The remaining notes are on the crystal's structure and ground state.", "Another structure of this formula, one built by analogy with a form of Sr₂IrO₄, in space group I4_1/acd, lies 8 meV per atom below the crystal.", "Another structure of this formula, one from the Materials Project in space group I4/mmm, lies 6 meV per atom below the crystal.", "Without a U, the gap in r²SCAN of a compound with moments on an open d shell can be several times too narrow."]}, "run_times": {"this_property": ["r²SCAN single point (14 atoms, 64 k-points, spin-polarised, light settings): 27 s on 4 vCPUs (AMD EPYC).", "r²SCAN single point with exchange couplings (14 atoms, 64 k-points, spin-polarised): 1.9 min on 16 vCPUs (AMD EPYC).", "UppASD, classical Heisenberg Monte Carlo temperature scan with the model's ground state and spin waves (2 spins and 82 couplings per cell, supercells of some thousands of spins): 16 s on 16 vCPUs (Intel Xeon).", "Together these used 36 vCPU-minutes."]}}